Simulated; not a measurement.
{"formula": "AgAlS2", "space_group": "I-42d", "property": "the gap in a hybrid made for molecules, with unscreened exchange at long range", "method": {"name": "a long-range corrected hybrid, starting from the crystal as relaxed in r²SCAN", "program": "dft", "settings": {"hybrid": "CAM-B3LYP"}, "run_in": "CAM-B3LYP", "as_run": ["The DFT code calculated the crystal as relaxed in r²SCAN, with no atom moved, in CAM-B3LYP, which has 19% exact exchange at short range and 65% at long range, with parameters fitted to molecules."], "in_general": "CAM-B3LYP (Yanai et al., 2004) and LC-ωPBE (Vydrov and Scuseria, 2006) lack a crystal's screening. Spin–orbit coupling and zero-point motion are left out. Allowing for those, in our tests CAM-B3LYP's gaps were 1 to 3 eV too wide in semiconductors and main-group oxides, and LC-ωPBE's 4 to 5, reaching 5 and 7 with partly filled d shells. CAM-B3LYP was within about 1 eV in alkali halides and alkaline-earth fluorides. The DFT code gives the levels and the moments. Our own scripts find the band edges, taking levels between the k-mesh's points from a like hybrid of shorter range."}, "notes": ["The DFT code calculated the crystal as relaxed in r²SCAN, with no atom moved, in CAM-B3LYP, which has 19% exact exchange at short range and 65% at long range, with parameters fitted to molecules."], "structure": {"cell": {"a": 5.732, "c": 10.34}, "sites": [["Ag", "4a", 0, 0, 0], ["Al", "4b", 0, 0, 0.5], ["S", "8d", 0.2953, 0.25, 0.125]], "relaxed_in": "r²SCAN", "starting_structure": "a measured one from the Crystallography Open Database"}, "values": {"band_gap_by_CAM-B3LYP_in_eV": 6.03}, "notes_on_the_results": {"notes": ["Band gap (CAM-B3LYP): 6.03 eV, direct, at Γ. r²SCAN's own gap is 2.50 eV, from a point near k = (0.57, 0, 0) to Γ, and its least direct gap is 2.52 eV. Here k is in the reciprocal axes of the conventional cell."]}, "run_times": {"this_calculation": ["CAM-B3LYP single point (8 atoms, 75 k-points): 15 s on 16 vCPUs (AMD EPYC).", "The DFT code, double-range-separated hybrid single point with band energies (8 atoms, 75 k-points, bands at 5 k-points): 2.3 min on 16 vCPUs (Intel Xeon).", "Together these used 41 vCPU-minutes."]}}